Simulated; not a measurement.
{"formula": "Cu3AsS", "space_group": "P2_1/m", "property": "electric field gradients and quadrupole couplings", "method": {"name": "r²SCAN", "program": "dft", "known_error": "In our tests on 74 crystals, 83 quadrupole couplings of various elements lay typically 10% from the measured ones, and within 25% four times in five, though small ones can be far off."}, "notes": ["The gradients are for atoms at rest. Vzz is the tensor's principal value of largest size. A coupling is the size of eQVzz/h, for the isotope's tabulated quadrupole moment Q (Stone, IAEA, INDC(NDS)-0833, 2021). A site's number counts its element's sites in the structure's order."], "caution": "Some of these results are doubtful; see the notes after them.", "structure": {"cell": {"a": 5.595, "b": 3.917, "c": 7.618, "beta": 92.28}, "sites": [["Cu", "2e", 0.0005, 0.25, 0.365], ["Cu", "2e", 0.4976, 0.25, 0.3702], ["Cu", "2e", 0.9706, 0.25, 0.8751], ["As", "2e", 0.2556, 0.25, 0.6328], ["S", "2e", 0.2415, 0.25, 0.1278]], "relaxed_in": "r²SCAN", "starting_structure": "a calculated one from the Alexandria database"}, "values": {"sites": {"Cu1": {"Vzz_1e21_V_per_m2": -3.08, "asymmetry": 0.25, "Vzz_axis": "towards a neighbouring S", "isotope": "63Cu", "quadrupole_coupling_size_MHz": 16.4, "highest_NQR_line_MHz": 8.28}, "Cu2": {"Vzz_1e21_V_per_m2": -3.46, "asymmetry": 0.13, "Vzz_axis": "towards a neighbouring S", "isotope": "63Cu", "quadrupole_coupling_size_MHz": 18.4, "highest_NQR_line_MHz": 9.23}, "Cu3": {"Vzz_1e21_V_per_m2": 3.85, "asymmetry": 0.59, "Vzz_axis": "towards a neighbouring As", "isotope": "63Cu", "quadrupole_coupling_size_MHz": 20.5, "highest_NQR_line_MHz": 10.8}, "As": {"Vzz_1e21_V_per_m2": 3.05, "asymmetry": 0.37, "isotope": "75As", "quadrupole_coupling_size_MHz": 22.9, "highest_NQR_line_MHz": 11.7}, "S": {"Vzz_1e21_V_per_m2": 2.87, "asymmetry": 0.3, "isotope": "33S", "quadrupole_coupling_size_MHz": 4.82, "highest_NQR_line_MHz": 2.44}}}, "ground_state": {"method": "r²SCAN", "program": "dft", "energy_above_hull_meV_per_atom": 56, "magnetic_order": "none"}, "notes_on_the_results": {"notes": ["By Löwdin's projections, Cu1's d orbitals hold 9.70 electrons, and dxy + dx²−y² − (dxz + dyz)/2 − dz² is 0.00, with z along the axis of Vzz; Cu2's d orbitals hold 9.70 electrons, and dxy + dx²−y² − (dxz + dyz)/2 − dz² is −0.04, with z along the axis of Vzz; Cu3's d orbitals hold 9.72 electrons, and dxy + dx²−y² − (dxz + dyz)/2 − dz² is +0.03, with z along the axis of Vzz. These counts move charge from anions to cations, so they compare only between sites with like neighbours, and to about 0.03 electron. A positive imbalance makes Vzz more positive, but uneven p orbitals, which aren't counted, often outweigh it.", "At As and S, a coarser mesh of k-points may change the gradient by up to a quarter, or by 0.04 × 10²¹ V/m² where it is small."]}, "run_times": {"this_property": ["r²SCAN single point with electric field gradients, 2 runs (10 atoms): 25 s (1,056 k-points) and 42 s (2,400 k-points) on 16 vCPUs (AMD EPYC).", "r²SCAN single point (10 atoms, 540 k-points): 23 s on 16 vCPUs (AMD EPYC).", "Together these used 24 vCPU-minutes."]}}